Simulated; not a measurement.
{"formula": "V7O13", "space_group": "P1", "property": "electric field gradients and quadrupole couplings", "method": {"name": "r²SCAN+U (U = 1 eV on V)", "program": "dft", "known_error": "In our tests on 74 crystals, none a known magnet or with a U, 83 quadrupole couplings lay typically 10% from the measured ones, but small ones can be far off, and in four salts with nearly degenerate d orbitals Fe's Mössbauer splittings were mostly 1.6 to 3 times too large."}, "notes": ["The gradients are for atoms at rest. Vzz is the tensor's principal value of largest size. A coupling is the size of eQVzz/h, for the isotope's tabulated quadrupole moment Q (Stone, IAEA, INDC(NDS)-0833, 2021). A site's number counts its element's sites in the structure's order.", "The gradients are those of the magnetic state, whose order, uneven filling of the orbitals or slight distortion can give a site a gradient or an asymmetry that the structure's symmetry forbids. Where it makes a site's atoms differ, the largest is given. An NQR line leaves out the hyperfine field of that order, which would split it.", "The remaining notes are on the crystal's structure and ground state.", "In our tests on oxides, the gap in r²SCAN with a U missed measured ones by 0.5 eV on average, and was about as often too wide as too narrow.", "r²SCAN+U can choose the wrong magnetic order, or give one to a crystal that really has none."], "caution": "Some of these results are doubtful; see the notes after them.", "values": {"sites": {"V1": {"Vzz_1e21_V_per_m2": -6.51, "asymmetry": 0.33, "Vzz_axis": "at 87° to its shortest bond (to O)", "isotope": "51V", "quadrupole_coupling_size_MHz": 8.18, "highest_NQR_line_MHz": 1.73}, "V2": {"Vzz_1e21_V_per_m2": 6.21, "asymmetry": 0.39, "Vzz_axis": "at 15° to its shortest bond (to O)", "isotope": "51V", "quadrupole_coupling_size_MHz": 7.81, "highest_NQR_line_MHz": 1.65}, "V3": {"Vzz_1e21_V_per_m2": 2.42, "asymmetry": 0.55, "Vzz_axis": "at 30° to its shortest bond (to O)", "isotope": "51V", "quadrupole_coupling_size_MHz": 3.05, "highest_NQR_line_MHz": 0.633}, "V4": {"Vzz_1e21_V_per_m2": 8.39, "asymmetry": 0.13, "Vzz_axis": "at 14° to its shortest bond (to O)", "isotope": "51V", "quadrupole_coupling_size_MHz": 10.5, "highest_NQR_line_MHz": 2.26}, "V5": {"Vzz_1e21_V_per_m2": 3.26, "asymmetry": 0.29, "Vzz_axis": "at 78° to its shortest bond (to O)", "isotope": "51V", "quadrupole_coupling_size_MHz": 4.1, "highest_NQR_line_MHz": 0.872}, "V6": {"Vzz_1e21_V_per_m2": 6.71, "asymmetry": 0.29, "Vzz_axis": "at 52° to its shortest bond (to O)", "isotope": "51V", "quadrupole_coupling_size_MHz": 8.44, "highest_NQR_line_MHz": 1.79}, "V7": {"Vzz_1e21_V_per_m2": -6.5, "asymmetry": 0.05, "Vzz_axis": "at 87° to its shortest bond (to O)", "isotope": "51V", "quadrupole_coupling_size_MHz": 8.18, "highest_NQR_line_MHz": 1.75}, "V8": {"Vzz_1e21_V_per_m2": 6.97, "asymmetry": 0.26, "Vzz_axis": "towards a neighbouring O", "isotope": "51V", "quadrupole_coupling_size_MHz": 8.77, "highest_NQR_line_MHz": 1.87}, "V9": {"Vzz_1e21_V_per_m2": 4.93, "asymmetry": 0.18, "Vzz_axis": "towards a neighbouring O", "isotope": "51V", "quadrupole_coupling_size_MHz": 6.2, "highest_NQR_line_MHz": 1.32}, "V10": {"Vzz_1e21_V_per_m2": 3.18, "asymmetry": 0.32, "Vzz_axis": "towards a neighbouring O", "isotope": "51V", "quadrupole_coupling_size_MHz": 3.99, "highest_NQR_line_MHz": 0.847}, "V11": {"Vzz_1e21_V_per_m2": 5.46, "asymmetry": 0.45, "Vzz_axis": "at 86° to its shortest bond (to O)", "isotope": "51V", "quadrupole_coupling_size_MHz": 6.86, "highest_NQR_line_MHz": 1.44}, "V12": {"Vzz_1e21_V_per_m2": -4.11, "asymmetry": 0.21, "Vzz_axis": "at 50° to its shortest bond (to O)", "isotope": "51V", "quadrupole_coupling_size_MHz": 5.16, "highest_NQR_line_MHz": 1.1}, "V13": {"Vzz_1e21_V_per_m2": 8.33, "asymmetry": 0.22, "Vzz_axis": "towards a neighbouring O", "isotope": "51V", "quadrupole_coupling_size_MHz": 10.5, "highest_NQR_line_MHz": 2.23}, "V14": {"Vzz_1e21_V_per_m2": 4.27, "asymmetry": 0.12, "Vzz_axis": "towards a neighbouring O", "isotope": "51V", "quadrupole_coupling_size_MHz": 5.37, "highest_NQR_line_MHz": 1.15}, "O1": {"Vzz_1e21_V_per_m2": -1.72, "asymmetry": 0.77, "isotope": "17O", "quadrupole_coupling_size_MHz": 1.07, "highest_NQR_line_MHz": 0.293}, "O2": {"Vzz_1e21_V_per_m2": -2.85, "asymmetry": 0.91, "isotope": "17O", "quadrupole_coupling_size_MHz": 1.76, "highest_NQR_line_MHz": 0.473}, "O3": {"Vzz_1e21_V_per_m2": -3.19, "asymmetry": 0.79, "isotope": "17O", "quadrupole_coupling_size_MHz": 1.97, "highest_NQR_line_MHz": 0.541}, "O4": {"Vzz_1e21_V_per_m2": -2.76, "asymmetry": 0.89, "isotope": "17O", "quadrupole_coupling_size_MHz": 1.71, "highest_NQR_line_MHz": 0.46}, "O5": {"Vzz_1e21_V_per_m2": -1.96, "asymmetry": 0.13, "isotope": "17O", "quadrupole_coupling_size_MHz": 1.21, "highest_NQR_line_MHz": 0.362}, "O6": {"Vzz_1e21_V_per_m2": -2.03, "asymmetry": 0.44, "isotope": "17O", "quadrupole_coupling_size_MHz": 1.25, "highest_NQR_line_MHz": 0.364}, "O7": {"Vzz_1e21_V_per_m2": 2.84, "asymmetry": 0.83, "isotope": "17O", "quadrupole_coupling_size_MHz": 1.76, "highest_NQR_line_MHz": 0.478}, "O8": {"Vzz_1e21_V_per_m2": -3.4, "asymmetry": 0.61, "isotope": "17O", "quadrupole_coupling_size_MHz": 2.1, "highest_NQR_line_MHz": 0.593}, "O9": {"Vzz_1e21_V_per_m2": -2.01, "asymmetry": 0.41, "isotope": "17O", "quadrupole_coupling_size_MHz": 1.25, "highest_NQR_line_MHz": 0.363}, "O10": {"Vzz_1e21_V_per_m2": -1.88, "asymmetry": 0.54, "isotope": "17O", "quadrupole_coupling_size_MHz": 1.16, "highest_NQR_line_MHz": 0.332}, "O11": {"Vzz_1e21_V_per_m2": -2.32, "asymmetry": 0.92, "isotope": "17O", "quadrupole_coupling_size_MHz": 1.43, "highest_NQR_line_MHz": 0.384}, "O12": {"Vzz_1e21_V_per_m2": -2.56, "asymmetry": 0.69, "isotope": "17O", "quadrupole_coupling_size_MHz": 1.58, "highest_NQR_line_MHz": 0.441}, "O13": {"Vzz_1e21_V_per_m2": -3.61, "asymmetry": 0.37, "isotope": "17O", "quadrupole_coupling_size_MHz": 2.23, "highest_NQR_line_MHz": 0.653}, "O14": {"Vzz_1e21_V_per_m2": -2.83, "asymmetry": 0.41, "isotope": "17O", "quadrupole_coupling_size_MHz": 1.75, "highest_NQR_line_MHz": 0.509}, "O15": {"Vzz_1e21_V_per_m2": 3.45, "asymmetry": 0.86, "isotope": "17O", "quadrupole_coupling_size_MHz": 2.14, "highest_NQR_line_MHz": 0.578}, "O16": {"Vzz_1e21_V_per_m2": 2.81, "asymmetry": 0.83, "isotope": "17O", "quadrupole_coupling_size_MHz": 1.74, "highest_NQR_line_MHz": 0.473}, "O17": {"Vzz_1e21_V_per_m2": -4.47, "asymmetry": 0.32, "isotope": "17O", "quadrupole_coupling_size_MHz": 2.76, "highest_NQR_line_MHz": 0.813}, "O18": {"Vzz_1e21_V_per_m2": -3.25, "asymmetry": 0.26, "isotope": "17O", "quadrupole_coupling_size_MHz": 2.01, "highest_NQR_line_MHz": 0.595}, "O19": {"Vzz_1e21_V_per_m2": -3.45, "asymmetry": 0.94, "isotope": "17O", "quadrupole_coupling_size_MHz": 2.14, "highest_NQR_line_MHz": 0.571}, "O20": {"Vzz_1e21_V_per_m2": -2.32, "asymmetry": 0.68, "isotope": "17O", "quadrupole_coupling_size_MHz": 1.44, "highest_NQR_line_MHz": 0.401}, "O21": {"Vzz_1e21_V_per_m2": -3.83, "asymmetry": 0.1, "isotope": "17O", "quadrupole_coupling_size_MHz": 2.37, "highest_NQR_line_MHz": 0.71}, "O22": {"Vzz_1e21_V_per_m2": 3.71, "asymmetry": 0.89, "isotope": "17O", "quadrupole_coupling_size_MHz": 2.3, "highest_NQR_line_MHz": 0.619}, "O23": {"Vzz_1e21_V_per_m2": -3.19, "asymmetry": 0.25, "isotope": "17O", "quadrupole_coupling_size_MHz": 1.98, "highest_NQR_line_MHz": 0.586}, "O24": {"Vzz_1e21_V_per_m2": -3.77, "asymmetry": 0.43, "isotope": "17O", "quadrupole_coupling_size_MHz": 2.34, "highest_NQR_line_MHz": 0.678}, "O25": {"Vzz_1e21_V_per_m2": -4.16, "asymmetry": 0.28, "isotope": "17O", "quadrupole_coupling_size_MHz": 2.58, "highest_NQR_line_MHz": 0.761}, "O26": {"Vzz_1e21_V_per_m2": 3.65, "asymmetry": 0.82, "isotope": "17O", "quadrupole_coupling_size_MHz": 2.26, "highest_NQR_line_MHz": 0.615}}}, "structure": {"cell": {"a": 5.478, "b": 6.966, "c": 11.205, "alpha": 96.47, "beta": 89.62, "gamma": 108.21}, "sites": [["V", "1a", 0, 0, 0], ["V", "1a", 0.002, 0.2068, 0.2571], ["V", "1a", 0.1692, 0.2186, 0.5595], ["V", "1a", 0.1795, 0.714, 0.567], ["V", "1a", 0.3723, 0.2443, 0.8452], ["V", "1a", 0.4167, 0.7606, 0.8579], ["V", "1a", 0.5748, 0.4688, 0.4107], ["V", "1a", 0.5726, 0.7701, 0.1524], ["V", "1a", 0.5788, 0.9828, 0.413], ["V", "1a", 0.5852, 0.2721, 0.1446], ["V", "1a", 0.7832, 0.4893, 0.698], ["V", "1a", 0.7799, 0.9886, 0.7028], ["V", "1a", 0.9846, 0.5041, 0.9868], ["V", "1a", 0.9957, 0.7079, 0.2637], ["O", "1a", 0.0252, 0.0848, 0.8432], ["O", "1a", 0.0784, 0.9606, 0.5966], ["O", "1a", 0.1191, 0.7772, 0.9526], ["O", "1a", 0.1626, 0.6625, 0.7159], ["O", "1a", 0.2067, 0.7909, 0.3833], ["O", "1a", 0.2466, 0.6526, 0.1484], ["O", "1a", 0.2763, 0.4805, 0.5009], ["O", "1a", 0.2871, 0.4822, 0.9082], ["O", "1a", 0.3326, 0.3232, 0.2607], ["O", "1a", 0.3713, 0.1808, 0.0259], ["O", "1a", 0.4196, 0.3208, 0.6926], ["O", "1a", 0.4636, 0.1885, 0.456], ["O", "1a", 0.4926, 0.0236, 0.8102], ["O", "1a", 0.5418, 0.8827, 0.5618], ["O", "1a", 0.5953, 0.0419, 0.2297], ["O", "1a", 0.6373, 0.8492, 0.997], ["O", "1a", 0.6633, 0.7301, 0.3232], ["O", "1a", 0.6769, 0.718, 0.7582], ["O", "1a", 0.7381, 0.5585, 0.1108], ["O", "1a", 0.7583, 0.4152, 0.8721], ["O", "1a", 0.8197, 0.5643, 0.5336], ["O", "1a", 0.8424, 0.4202, 0.2946], ["O", "1a", 0.8982, 0.2596, 0.6528], ["O", "1a", 0.9179, 0.2553, 0.0811], ["O", "1a", 0.9311, 0.1242, 0.4112], ["O", "1a", 0.9892, 0.9366, 0.1783]], "relaxed_in": "r²SCAN+U (U = 1 eV on V)", "starting_structure": "a calculated one from the Materials Project"}, "ground_state": {"method": "r²SCAN+U", "program": "dft", "energy_above_hull_meV_per_atom": 4, "magnetic_order": "ferromagnetic"}, "notes_on_the_results": {"notes": ["By Löwdin's projections, V13's d orbitals hold 3.19 electrons, and dxy + dx²−y² − (dxz + dyz)/2 − dz² is +0.48, with z along the axis of Vzz; V4's d orbitals hold 3.19 electrons, and dxy + dx²−y² − (dxz + dyz)/2 − dz² is +0.44, with z along the axis of Vzz; V8's d orbitals hold 3.18 electrons, and dxy + dx²−y² − (dxz + dyz)/2 − dz² is +0.48, with z along the axis of Vzz. These counts move charge from anions to cations, so they compare only between sites with like neighbours, and to about 0.03 electron. A positive imbalance makes Vzz more positive, but uneven p orbitals, which aren't counted, often outweigh it.", "Where the asymmetry is near 1, Vzz's sign and axis say little.", "The remaining notes are on the crystal's structure and ground state.", "The electrons with a U may settle in several states, and this is the lowest that a search found in this cell."]}, "run_times": {"this_property": ["r²SCAN+U single point with electric field gradients (40 atoms, 105 k-points, spin-polarised): 4.0 min on 16 vCPUs (AMD EPYC).", "r²SCAN+U single point (40 atoms, 105 k-points, spin-polarised): 4.7 min on 16 vCPUs (AMD EPYC).", "Together these used 2.3 vCPU-hours."]}}